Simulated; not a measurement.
{"formula": "C16H12N2O", "space_group": "P1", "property": "spin–orbit splittings at the band edges", "method": {"name": "r²SCAN with spin–orbit coupling", "program": "dft", "known_error": "In our tests on 11 semiconductors with no atom heavier than tellurium, r²SCAN's split-off energies were typically 5% under the measured ones (in Carrier and Wei, arXiv:cond-mat/0403409), while its gaps are usually too narrow, and its spin splittings have had only one test against measurement (Sakano et al., arXiv:1205.3005)."}, "notes": ["The bands, and so the gap, were made self-consistent with spin–orbit coupling, with no atom moved.", "Coordinates of k are in the reciprocal axes of the conventional cell.", "The remaining notes are on the crystal's structure and ground state.", "In a crystal of molecules, the gap in r²SCAN+rVV10 was typically 35 to 45% narrower than by G₀W₀ in our tests."], "caution": "The crystal's structure or ground state is in some doubt; see the notes after the results.", "values": {"r²SCAN_gap_without_the_coupling_eV": 3.03, "r²SCAN_gap_with_the_coupling_eV": 3.03, "valence_top_at": "zone-boundary point k = (0.5, −0.5, 0)", "conduction_bottom_at": "zone-boundary point k = (0, 0.5, 0)", "valence_spin_splitting_meV": 0, "valence_spin_splitting_coefficient_α_eV_Å": "under 0.05", "conduction_spin_splitting_meV": 0, "conduction_spin_splitting_coefficient_α_eV_Å": "under 0.05"}, "structure": {"cell": {"a": 8.039, "b": 8.186, "c": 11.52, "alpha": 96.02, "beta": 110.62, "gamma": 111.05}, "sites": [["C", "1a", 0, 0, 0], ["C", "1a", 0.017, 0.3381, 0.7958], ["C", "1a", 0.107, 0.303, 0.314], ["C", "1a", 0.1092, 0.0336, 0.3801], ["C", "1a", 0.1799, 0.1725, 0.3264], ["C", "1a", 0.318, 0.7224, 0.644], ["C", "1a", 0.3879, 0.7931, 0.2742], ["C", "1a", 0.4426, 0.8319, 0.1725], ["C", "1a", 0.447, 0.5347, 0.1269], ["C", "1a", 0.4687, 0.9986, 0.1436], ["C", "1a", 0.4747, 0.7058, 0.1001], ["C", "1a", 0.5177, 0.2615, 0.764], ["C", "1a", 0.5232, 0.7368, 0.6955], ["C", "1a", 0.5237, 0.039, 0.0458], ["C", "1a", 0.5319, 0.746, 0.0016], ["C", "1a", 0.5555, 0.9132, -0.0252], ["C", "1a", 0.5828, 0.6351, 0.6278], ["C", "1a", 0.6337, 0.1917, 0.6041], ["C", "1a", 0.6634, 0.8541, 0.8151], ["C", "1a", 0.6714, 0.2592, 0.7308], ["C", "1a", 0.775, 0.6533, 0.679], ["C", "1a", 0.7901, 0.2039, 0.5732], ["C", "1a", 0.8568, 0.8754, 0.8698], ["C", "1a", 0.8648, 0.3347, 0.8286], ["C", "1a", 0.8803, 0.4355, 0.3426], ["C", "1a", 0.8943, 0.8802, 0.4872], ["C", "1a", 0.9035, 0.4133, 0.9562], ["C", "1a", 0.8967, 0.1575, 0.4104], ["C", "1a", 0.9104, 0.7719, 0.7982], ["C", "1a", 0.9624, 0.2976, 0.3558], ["C", "1a", 0.9659, 0.024, 0.4242], ["C", "1a", 0.9811, 0.2753, 0.6692], ["H", "1a", 0.0098, 0.9242, 0.0732], ["H", "1a", 0.0609, 0.7865, 0.8374], ["H", "1a", 0.1019, 0.2815, 0.6459], ["H", "1a", 0.1462, 0.0654, 1.0028], ["H", "1a", 0.1653, 0.3903, 0.8696], ["H", "1a", 0.1609, 0.4105, 0.2712], ["H", "1a", 0.1635, 0.9296, 0.3877], ["H", "1a", 0.2477, 0.6784, 0.7082], ["H", "1a", 0.292, 0.18, 0.293], ["H", "1a", 0.2302, 0.626, 0.5496], ["H", "1a", 0.3163, 0.8535, 0.6349], ["H", "1a", 0.4464, 0.0974, 0.1988], ["H", "1a", 0.4773, 0.5432, 0.5341], ["H", "1a", 0.4859, 0.1354, 0.529], ["H", "1a", 0.5436, 0.1681, 0.0233], ["H", "1a", 0.557, 0.6482, 0.9472], ["H", "1a", 0.7353, 0.3806, 0.2624], ["H", "1a", 0.7354, 0.8236, 0.4555], ["H", "1a", 0.8203, 0.5752, 0.6247], ["H", "1a", 0.9357, 0.771, 0.4677], ["H", "1a", 0.9755, 0.5535, 0.3243], ["H", "1a", 0.8619, 0.4781, 0.4286], ["H", "1a", 0.959, 0.9346, 0.5916], ["H", "1a", 0.9589, 0.1057, 0.0284], ["O", "1a", 0.6074, 0.9637, 0.8804], ["O", "1a", 0.7449, 0.1466, 0.4471], ["N", "1a", 0.3465, 0.7649, 0.359], ["N", "1a", 0.3992, 0.2694, 0.7962], ["N", "1a", 0.4224, 0.3947, 0.1476], ["N", "1a", 0.9345, 0.4815, 0.0595]], "relaxed_in": "r²SCAN+rVV10", "starting_structure": "a measured one from the Crystallography Open Database"}, "ground_state": {"method": "r²SCAN+rVV10", "program": "dft", "energy_above_hull_meV_per_atom": 247, "magnetic_order": "none"}, "notes_on_the_results": {"notes": ["Without the coupling, neither edge is a threefold level that lies clear of the other bands, so no split-off energy is given.", "Spins at the valence edge: the band's two branches lie within 1 meV of each other. Near the zone-boundary point k = (0.5, −0.5, 0) they have no splitting that is linear in k, or one with a coefficient under 0.05 eV Å.", "Spins at the conduction edge: the band's two branches lie within 1 meV of each other. Near the zone-boundary point k = (0, 0.5, 0) they have no splitting that is linear in k, or one with a coefficient under 0.05 eV Å.", "The remaining notes are on the crystal's structure and ground state.", "The crystal's relaxation moved far from the starting structure.", "Its volume ends 7% smaller than in the measured structure from which it began. The calculation leaves out thermal and zero-point expansion."]}, "run_times": {"this_property": ["r²SCAN single point, 2 runs (62 atoms): 12 s (18 k-points) and 37 s (60 k-points) on 16 vCPUs.", "r²SCAN single point with band energies, 3 runs (62 atoms, 18 k-points): from 21 s (bands at 30 k-points) to 50 s (bands at 97 k-points) on 16 vCPUs (AMD EPYC), summing to 1.9 min.", "r²SCAN+SOC single point with band energies (62 atoms, 18 k-points, with a search for the band edges over many further k-points): 2.5 min on 16 vCPUs (AMD EPYC).", "Together these used 83 vCPU-minutes."]}}